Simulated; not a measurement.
{"series": "a molecule that passivates one dangling bond and frees an H atom (at H97, a dangling bond on Ge, backed by three Ge) in a stack of SiO₂ on Ge(001), by the molecule", "what_changes": "the molecule", "about": "These values are gathered from the members' own records, and the series may have further members that aren't given here. A pair of members is compared in the methods that have both. The methods disagree on it if two put it in opposite orders, each by more than any stated margin, and it's otherwise too close to tell if one is within that margin. Signs are counted likewise. A percentage is null where the mean size is within the margin. Agreement between methods doesn't show that they're right.", "quantities": [{"quantity": "the reaction energy, in eV", "methods_and_checks": ["Plane-wave PAW DFT, with waves that fade out about a cutoff of 510 eV and end at 561, the one k-point (¼, ¼, ¼) and 0.01 eV of Gaussian smearing. A learned potential proposed each route, and r²SCAN and HSE06 each relaxed its ends and its elastic band, unless a member's note says otherwise. The other hybrids are single points on HSE06's path, and the other functionals on r²SCAN's. Each member has its own lowest route, so the partner atoms can differ, as well as what the series changes. A route has a start and an end. Each is this route's own local minimum, with the reactants or the products side by side, and their lowest form can lie well under it. A site alone was relaxed once from the clean stack's structure, with no search for lower forms. Against 10 measured activation energies of H₂'s reaction with dangling bonds and of the H's loss, with zero-point terms, HSE06 was 0.35 eV off on average (16% of their size). That missed our marks, but beat predicting no change between like cases. The others' mean misses were: HISS 0.36 eV (17%), r²SCAN 0.39 eV (18%). At the Si and Ge of a channel, its barriers counted from H₂ in the gas were on average 0.33 eV too low (21%), and its energies to free an H atom 0.48 eV too high (18%). Some of the measured barriers count from H₂ dissolved in the oxide, which could move that first error by 0.1 eV (6%) either way. Those are all in Si, SiGe, SiC or SiO₂, and no other material's, passivant's or step's energy was checked."], "members": [{"member": "HCl", "note": "In r²SCAN the H that is given off ends bonded to Ge92, and not as a free atom. In r²SCAN the program warned that an end may lie above its minimum, which would make the barrier from it too low. The hybrids' values are single points on r²SCAN's path. In r²SCAN another route's start, with the reactants placed otherwise, lies 0.66 eV under this one's, so the barrier from there is that much higher.", "HSE06": -0.23, "HISS": -0.11, "LC-ωPBE": 0.09, "r²SCAN": -0.37, "r²SCAN+rVV10": -0.37, "RPBE": -0.47}, {"member": "HF", "note": "In HSE06 and r²SCAN the H that is given off ends bonded to Ge83, and not as a free atom. In HSE06 and r²SCAN the program warned that an end may lie above its minimum, which would make the barrier from it too low.", "HSE06": 0.69, "HISS": 0.64, "LC-ωPBE": 0.4, "r²SCAN": 0.57, "r²SCAN+rVV10": 0.58, "RPBE": 0.7}, {"member": "H₂", "HSE06": 1.44, "HISS": 1.35, "LC-ωPBE": 1.2, "r²SCAN": 1.5, "r²SCAN+rVV10": 1.49, "RPBE": 1.72}], "agreement": {"margin": 0.05, "all methods": {"on_each_member's_sign": {"agree": 2, "disagree": 1}, "on_each_pair's_order": {"agree": 3, "disagree": 0}}, "HISS against HSE06": {"on_each_member's_sign": {"agree": 3, "disagree": 0}, "on_each_pair's_order": {"agree": 3, "disagree": 0}, "mean_difference": -0.00667, "mean_absolute_difference_as_percent_of_the_mean_size": 11.0, "mean_absolute_difference_in_changes_between_members_as_percent_of_their_mean_size": 12.6}, "LC-ωPBE against HSE06": {"on_each_member's_sign": {"agree": 2, "disagree": 1}, "on_each_pair's_order": {"agree": 3, "disagree": 0}, "mean_difference": -0.07, "mean_absolute_difference_as_percent_of_the_mean_size": 36.0, "mean_absolute_difference_in_changes_between_members_as_percent_of_their_mean_size": 36.5}, "r²SCAN against HSE06": {"on_each_member's_sign": {"agree": 3, "disagree": 0}, "on_each_pair's_order": {"agree": 3, "disagree": 0}, "mean_difference": -0.0667, "mean_absolute_difference_as_percent_of_the_mean_size": 13.6, "mean_absolute_difference_in_changes_between_members_as_percent_of_their_mean_size": 12.0}, "r²SCAN+rVV10 against HSE06": {"on_each_member's_sign": {"agree": 3, "disagree": 0}, "on_each_pair's_order": {"agree": 3, "disagree": 0}, "mean_difference": -0.0667, "mean_absolute_difference_as_percent_of_the_mean_size": 12.7, "mean_absolute_difference_in_changes_between_members_as_percent_of_their_mean_size": 11.4}, "RPBE against HSE06": {"on_each_member's_sign": {"agree": 3, "disagree": 0}, "on_each_pair's_order": {"agree": 3, "disagree": 0}, "mean_difference": 0.0167, "mean_absolute_difference_as_percent_of_the_mean_size": 22.5, "mean_absolute_difference_in_changes_between_members_as_percent_of_their_mean_size": 31.1}}}, {"quantity": "the reaction energy between the separated reactants and products, in eV", "methods_and_checks": ["Plane-wave PAW DFT, with waves that fade out about a cutoff of 510 eV and end at 561, the one k-point (¼, ¼, ¼) and 0.01 eV of Gaussian smearing. A learned potential proposed each route, and r²SCAN and HSE06 each relaxed its ends and its elastic band, unless a member's note says otherwise. The other hybrids are single points on HSE06's path, and the other functionals on r²SCAN's. Each member has its own lowest route, so the partner atoms can differ, as well as what the series changes. A route has a start and an end. Each is this route's own local minimum, with the reactants or the products side by side, and their lowest form can lie well under it. A site alone was relaxed once from the clean stack's structure, with no search for lower forms. Against 10 measured activation energies of H₂'s reaction with dangling bonds and of the H's loss, with zero-point terms, HSE06 was 0.35 eV off on average (16% of their size). That missed our marks, but beat predicting no change between like cases. The others' mean misses were: HISS 0.36 eV (17%), r²SCAN 0.39 eV (18%). At the Si and Ge of a channel, its barriers counted from H₂ in the gas were on average 0.33 eV too low (21%), and its energies to free an H atom 0.48 eV too high (18%). Some of the measured barriers count from H₂ dissolved in the oxide, which could move that first error by 0.1 eV (6%) either way. Those are all in Si, SiGe, SiC or SiO₂, and no other material's, passivant's or step's energy was checked."], "members": [{"member": "HCl", "note": "In r²SCAN the H that is given off ends bonded to Ge92, and not as a free atom. In r²SCAN the program warned that an end may lie above its minimum, which would make the barrier from it too low. The hybrids' values are single points on r²SCAN's path. In r²SCAN another route's start, with the reactants placed otherwise, lies 0.66 eV under this one's, so the barrier from there is that much higher.", "HSE06": 1.62, "HISS": 1.46, "LC-ωPBE": 1.33, "r²SCAN": 1.51, "r²SCAN+rVV10": 1.28, "RPBE": 2.22}, {"member": "HF", "note": "In HSE06 and r²SCAN the H that is given off ends bonded to Ge83, and not as a free atom. In HSE06 and r²SCAN the program warned that an end may lie above its minimum, which would make the barrier from it too low.", "HSE06": 1.42, "HISS": 1.31, "LC-ωPBE": 1.14, "r²SCAN": 1.31, "r²SCAN+rVV10": 1.22, "RPBE": 1.68}, {"member": "H₂", "HSE06": 1.43, "HISS": 1.33, "LC-ωPBE": 1.19, "r²SCAN": 1.54, "r²SCAN+rVV10": 1.51, "RPBE": 1.74}], "agreement": {"margin": 0.05, "all methods": {"on_each_member's_sign": {"agree": 3, "disagree": 0}, "on_each_pair's_order": {"agree": 1, "disagree": 1, "too_close_to_tell": 1}}, "HISS against HSE06": {"on_each_member's_sign": {"agree": 3, "disagree": 0}, "on_each_pair's_order": {"agree": 2, "disagree": 0, "too_close_to_tell": 1}, "mean_difference": -0.123, "mean_absolute_difference_as_percent_of_the_mean_size": 8.3, "mean_absolute_difference_in_changes_between_members_as_percent_of_their_mean_size": 30.0}, "LC-ωPBE against HSE06": {"on_each_member's_sign": {"agree": 3, "disagree": 0}, "on_each_pair's_order": {"agree": 2, "disagree": 0, "too_close_to_tell": 1}, "mean_difference": -0.27, "mean_absolute_difference_as_percent_of_the_mean_size": 18.1, "mean_absolute_difference_in_changes_between_members_as_percent_of_their_mean_size": 25.0}, "r²SCAN against HSE06": {"on_each_member's_sign": {"agree": 3, "disagree": 0}, "on_each_pair's_order": {"agree": 1, "disagree": 0, "too_close_to_tell": 2}, "mean_difference": -0.0367, "mean_absolute_difference_as_percent_of_the_mean_size": 7.4, "mean_absolute_difference_in_changes_between_members_as_percent_of_their_mean_size": 110.0}, "r²SCAN+rVV10 against HSE06": {"on_each_member's_sign": {"agree": 3, "disagree": 0}, "on_each_pair's_order": {"agree": 1, "disagree": 1, "too_close_to_tell": 1}, "mean_difference": -0.153, "mean_absolute_difference_as_percent_of_the_mean_size": 13.9, "mean_absolute_difference_in_changes_between_members_as_percent_of_their_mean_size": 210.0}, "RPBE against HSE06": {"on_each_member's_sign": {"agree": 3, "disagree": 0}, "on_each_pair's_order": {"agree": 2, "disagree": 0, "too_close_to_tell": 1}, "mean_difference": 0.39, "mean_absolute_difference_as_percent_of_the_mean_size": 26.2, "mean_absolute_difference_in_changes_between_members_as_percent_of_their_mean_size": 170.0}}}, {"quantity": "the barrier from the start, in eV", "methods_and_checks": ["Plane-wave PAW DFT, with waves that fade out about a cutoff of 510 eV and end at 561, the one k-point (¼, ¼, ¼) and 0.01 eV of Gaussian smearing. A learned potential proposed each route, and r²SCAN and HSE06 each relaxed its ends and its elastic band, unless a member's note says otherwise. The other hybrids are single points on HSE06's path, and the other functionals on r²SCAN's. Each member has its own lowest route, so the partner atoms can differ, as well as what the series changes. A route has a start and an end. Each is this route's own local minimum, with the reactants or the products side by side, and their lowest form can lie well under it. A site alone was relaxed once from the clean stack's structure, with no search for lower forms. Against 10 measured activation energies of H₂'s reaction with dangling bonds and of the H's loss, with zero-point terms, HSE06 was 0.35 eV off on average (16% of their size). That missed our marks, but beat predicting no change between like cases. The others' mean misses were: HISS 0.36 eV (17%), r²SCAN 0.39 eV (18%). At the Si and Ge of a channel, its barriers counted from H₂ in the gas were on average 0.33 eV too low (21%), and its energies to free an H atom 0.48 eV too high (18%). Some of the measured barriers count from H₂ dissolved in the oxide, which could move that first error by 0.1 eV (6%) either way. Those are all in Si, SiGe, SiC or SiO₂, and no other material's, passivant's or step's energy was checked."], "members": [{"member": "HF", "note": "In HSE06 and r²SCAN the H that is given off ends bonded to Ge83, and not as a free atom. In HSE06 and r²SCAN the program warned that an end may lie above its minimum, which would make the barrier from it too low.", "HSE06": 1.86, "HISS": 2.0, "LC-ωPBE": 1.9, "r²SCAN": 1.76, "r²SCAN+rVV10": 1.76, "RPBE": 1.75}, {"member": "H₂", "HSE06": 1.55, "HISS": 1.46, "LC-ωPBE": 1.35, "r²SCAN": 1.54, "r²SCAN+rVV10": 1.54, "RPBE": 1.84}], "agreement": {"margin": 0.05, "all methods": {"on_each_member's_sign": {"agree": 2, "disagree": 0}, "on_each_pair's_order": {"agree": 0, "disagree": 1}}, "HISS against HSE06": {"on_each_member's_sign": {"agree": 2, "disagree": 0}, "on_each_pair's_order": {"agree": 1, "disagree": 0}, "mean_difference": 0.025, "mean_absolute_difference_as_percent_of_the_mean_size": 6.7, "mean_absolute_difference_in_changes_between_members_as_percent_of_their_mean_size": 74.2}, "LC-ωPBE against HSE06": {"on_each_member's_sign": {"agree": 2, "disagree": 0}, "on_each_pair's_order": {"agree": 1, "disagree": 0}, "mean_difference": -0.08, "mean_absolute_difference_as_percent_of_the_mean_size": 7.0, "mean_absolute_difference_in_changes_between_members_as_percent_of_their_mean_size": 77.4}, "r²SCAN against HSE06": {"on_each_member's_sign": {"agree": 2, "disagree": 0}, "on_each_pair's_order": {"agree": 1, "disagree": 0}, "mean_difference": -0.055, "mean_absolute_difference_as_percent_of_the_mean_size": 3.2, "mean_absolute_difference_in_changes_between_members_as_percent_of_their_mean_size": 29.0}, "r²SCAN+rVV10 against HSE06": {"on_each_member's_sign": {"agree": 2, "disagree": 0}, "on_each_pair's_order": {"agree": 1, "disagree": 0}, "mean_difference": -0.055, "mean_absolute_difference_as_percent_of_the_mean_size": 3.2, "mean_absolute_difference_in_changes_between_members_as_percent_of_their_mean_size": 29.0}, "RPBE against HSE06": {"on_each_member's_sign": {"agree": 2, "disagree": 0}, "on_each_pair's_order": {"agree": 0, "disagree": 1}, "mean_difference": 0.09, "mean_absolute_difference_as_percent_of_the_mean_size": 11.7, "mean_absolute_difference_in_changes_between_members_as_percent_of_their_mean_size": 129.0}}}, {"quantity": "the reverse barrier, in eV", "methods_and_checks": ["Plane-wave PAW DFT, with waves that fade out about a cutoff of 510 eV and end at 561, the one k-point (¼, ¼, ¼) and 0.01 eV of Gaussian smearing. A learned potential proposed each route, and r²SCAN and HSE06 each relaxed its ends and its elastic band, unless a member's note says otherwise. The other hybrids are single points on HSE06's path, and the other functionals on r²SCAN's. Each member has its own lowest route, so the partner atoms can differ, as well as what the series changes. A route has a start and an end. Each is this route's own local minimum, with the reactants or the products side by side, and their lowest form can lie well under it. A site alone was relaxed once from the clean stack's structure, with no search for lower forms. Against 10 measured activation energies of H₂'s reaction with dangling bonds and of the H's loss, with zero-point terms, HSE06 was 0.35 eV off on average (16% of their size). That missed our marks, but beat predicting no change between like cases. The others' mean misses were: HISS 0.36 eV (17%), r²SCAN 0.39 eV (18%). At the Si and Ge of a channel, its barriers counted from H₂ in the gas were on average 0.33 eV too low (21%), and its energies to free an H atom 0.48 eV too high (18%). Some of the measured barriers count from H₂ dissolved in the oxide, which could move that first error by 0.1 eV (6%) either way. Those are all in Si, SiGe, SiC or SiO₂, and no other material's, passivant's or step's energy was checked."], "members": [{"member": "HF", "note": "In HSE06 and r²SCAN the H that is given off ends bonded to Ge83, and not as a free atom. In HSE06 and r²SCAN the program warned that an end may lie above its minimum, which would make the barrier from it too low.", "HSE06": 1.18, "HISS": 1.36, "LC-ωPBE": 1.5, "r²SCAN": 1.19, "r²SCAN+rVV10": 1.18, "RPBE": 1.04}, {"member": "H₂", "HSE06": 0.1, "HISS": 0.11, "LC-ωPBE": 0.15, "r²SCAN": 0.04, "r²SCAN+rVV10": 0.05, "RPBE": 0.12}, {"member": "NH₃", "note": "In HSE06 the step between the relaxed ends differs from its name, as Ge83–Ge92 also breaks, Ge83–N202 also forms and Ge92–N202 is bonded at both ends. In HSE06 and r²SCAN the H that is given off ends bonded to Ge92, and not as a free atom. In HSE06 the path passes a well of at least 0.54 eV, so it is more than one step, and only one of its tops was climbed. In r²SCAN the step between the relaxed ends differs from its name, as Ge83–Ge92 also breaks and Ge92–N202 is bonded at both ends. The two paths differ in whether Ge83–N202 changes, so some of the functionals' spread may come from that. HSE06's end relaxed to another structure than r²SCAN's, with an atom over 0.7 Å away, so their reaction energies and the barriers from there can't be compared.", "r²SCAN": 0.91, "r²SCAN+rVV10": 0.92, "RPBE": 0.99}], "agreement": {"margin": 0.05, "all methods": {"on_each_member's_sign": {"agree": 2, "disagree": 0, "too_close_to_tell": 1}, "on_each_pair's_order": {"agree": 2, "disagree": 0, "too_close_to_tell": 1}}, "r²SCAN+rVV10 against r²SCAN": {"on_each_member's_sign": {"agree": 2, "disagree": 0, "too_close_to_tell": 1}, "on_each_pair's_order": {"agree": 3, "disagree": 0}, "mean_difference": 0.00333, "mean_absolute_difference_as_percent_of_the_mean_size": 1.4}, "RPBE against r²SCAN": {"on_each_member's_sign": {"agree": 2, "disagree": 0, "too_close_to_tell": 1}, "on_each_pair's_order": {"agree": 2, "disagree": 0, "too_close_to_tell": 1}, "mean_difference": 0.00333, "mean_absolute_difference_as_percent_of_the_mean_size": 14.5, "mean_absolute_difference_in_changes_between_members_as_percent_of_their_mean_size": 20.0}, "HSE06 against r²SCAN": {"on_each_member's_sign": {"agree": 1, "disagree": 0, "too_close_to_tell": 1}, "on_each_pair's_order": {"agree": 1, "disagree": 0}, "mean_difference": 0.025, "mean_absolute_difference_as_percent_of_the_mean_size": 5.7, "mean_absolute_difference_in_changes_between_members_as_percent_of_their_mean_size": 6.1}, "HISS against r²SCAN": {"on_each_member's_sign": {"agree": 1, "disagree": 0, "too_close_to_tell": 1}, "on_each_pair's_order": {"agree": 1, "disagree": 0}, "mean_difference": 0.12, "mean_absolute_difference_as_percent_of_the_mean_size": 19.5, "mean_absolute_difference_in_changes_between_members_as_percent_of_their_mean_size": 8.7}, "LC-ωPBE against r²SCAN": {"on_each_member's_sign": {"agree": 1, "disagree": 0, "too_close_to_tell": 1}, "on_each_pair's_order": {"agree": 1, "disagree": 0}, "mean_difference": 0.21, "mean_absolute_difference_as_percent_of_the_mean_size": 34.1, "mean_absolute_difference_in_changes_between_members_as_percent_of_their_mean_size": 17.4}}}, {"quantity": "the top's height over the separated reactants, with the site neutral, any molecule in the gas and any carrier at the band edge of Ge, in eV", "methods_and_checks": ["Plane-wave PAW DFT, with waves that fade out about a cutoff of 510 eV and end at 561, the one k-point (¼, ¼, ¼) and 0.01 eV of Gaussian smearing. A learned potential proposed each route, and r²SCAN and HSE06 each relaxed its ends and its elastic band, unless a member's note says otherwise. The other hybrids are single points on HSE06's path, and the other functionals on r²SCAN's. Each member has its own lowest route, so the partner atoms can differ, as well as what the series changes. A route has a start and an end. Each is this route's own local minimum, with the reactants or the products side by side, and their lowest form can lie well under it. A site alone was relaxed once from the clean stack's structure, with no search for lower forms. Against 10 measured activation energies of H₂'s reaction with dangling bonds and of the H's loss, with zero-point terms, HSE06 was 0.35 eV off on average (16% of their size). That missed our marks, but beat predicting no change between like cases. The others' mean misses were: HISS 0.36 eV (17%), r²SCAN 0.39 eV (18%). At the Si and Ge of a channel, its barriers counted from H₂ in the gas were on average 0.33 eV too low (21%), and its energies to free an H atom 0.48 eV too high (18%). Some of the measured barriers count from H₂ dissolved in the oxide, which could move that first error by 0.1 eV (6%) either way. Those are all in Si, SiGe, SiC or SiO₂, and no other material's, passivant's or step's energy was checked."], "members": [{"member": "HF", "note": "In HSE06 and r²SCAN the H that is given off ends bonded to Ge83, and not as a free atom. In HSE06 and r²SCAN the program warned that an end may lie above its minimum, which would make the barrier from it too low.", "HSE06": 1.76, "HISS": 1.88, "LC-ωPBE": 1.84, "r²SCAN": 1.5, "r²SCAN+rVV10": 1.35, "RPBE": 1.91}, {"member": "H₂", "HSE06": 1.57, "HISS": 1.47, "LC-ωPBE": 1.38, "r²SCAN": 1.49, "r²SCAN+rVV10": 1.39, "RPBE": 1.97}, {"member": "H₂O", "note": "In HSE06 and r²SCAN the H that is given off ends bonded to Ge91, and not as a free atom. In HSE06 and r²SCAN the program warned that an end may lie above its minimum, which would make the barrier from it too low. In HSE06 the path passes a well of at least 0.35 eV, so it is more than one step, and only one of its tops was climbed. In HSE06 the path dips at least 0.12 eV under its end on that side of the top, so the barrier from that dip is higher. In r²SCAN the path passes a well of at least 0.34 eV, so it is more than one step, and only one of its tops was climbed. In r²SCAN the path dips at least 0.34 eV under its end on that side of the top, so the barrier from that dip is higher."}, {"member": "NH₃", "note": "In HSE06 the step between the relaxed ends differs from its name, as Ge83–Ge92 also breaks, Ge83–N202 also forms and Ge92–N202 is bonded at both ends. In HSE06 and r²SCAN the H that is given off ends bonded to Ge92, and not as a free atom. In HSE06 the path passes a well of at least 0.54 eV, so it is more than one step, and only one of its tops was climbed. In r²SCAN the step between the relaxed ends differs from its name, as Ge83–Ge92 also breaks and Ge92–N202 is bonded at both ends. The two paths differ in whether Ge83–N202 changes, so some of the functionals' spread may come from that. HSE06's end relaxed to another structure than r²SCAN's, with an atom over 0.7 Å away, so their reaction energies and the barriers from there can't be compared.", "HSE06": 1.94, "HISS": 1.93, "LC-ωPBE": 1.89, "r²SCAN": 1.63, "r²SCAN+rVV10": 1.38, "RPBE": 2.44}]}]}